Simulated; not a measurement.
{"formula": "ScMg", "space_group": "Pmmn", "property": "magnetic ground state among collinear orders", "method": {"name": "r²SCAN", "program": "our DFT code", "known_error": "On metals with no moment on V to Ni or in an f shell in our tests, it told rightly whether a magnet has a net moment or is an antiferromagnet in 4 of 7, gave moments to 7 of 18 that have no magnetic order, and made weak magnets' moments several times too large. Its competing phases and elements may have used any of our builds. Put on one zero, their energies agreed within 0.13 meV per atom in nine of ten, but about one magnetic run in fifty ended in another state."}, "notes": ["The moments are spins alone, and a site's is that within a sphere whose radius is about 0.4 of its atom's shortest bond.", "A label such as Sc1 counts that element's sites, in the structure's order."], "caution": "Some of these results are doubtful; see the notes after them.", "values": {"magnetic_order": "ferromagnetic", "kind_of_order_is_decided_in_this_method": false, "net_moment_μB_per_formula_unit": 0.25, "magnetisation_T": 0.063, "site_moments_μB": {"Sc1": 0.09, "Sc2": 0.19}, "spin_polarisation_at_fermi_level_percent": -8, "list_of_orders": [{"order": "parallel spins", "energy_meV_per_magnetic_atom": 0}, {"order": "no moments", "energy_meV_per_magnetic_atom": 7.0}]}, "structure": {"origin_choice": 2, "cell": {"a": 3.405, "b": 5.145, "c": 10.777}, "sites": [["Sc", "2a", 0.25, 0.25, 0.0355], ["Sc", "2b", 0.25, 0.75, 0.2242], ["Mg", "2a", 0.25, 0.25, 0.5219], ["Mg", "2b", 0.25, 0.75, 0.7163]], "relaxed_in": "r²SCAN", "starting_structure": "a calculated one from the Open Quantum Materials Database"}, "ground_state": {"method": "r²SCAN", "program": "our DFT code", "energy_above_hull_meV_per_atom": 14}, "repeats": [{"of": "relaxation and ground state", "report": ["VASP relaxed ScMg again in r²SCAN, from our DFT code's structure but with its own starting spins, with VASP's own PAW files and energies of the elements. Our DFT code's values are in brackets.", "It has space group Pmmn, with a = 3.412 Å (3.405 Å), b = 5.129 Å (5.145 Å), c = 10.761 Å (10.777 Å), and no atom shifted by more than 0.011 Å within the cell.", "Formation energy: −0.025 eV per atom (−0.025).", "Volume: 23.54 Å³ per atom (23.60).", "Gap: 0.00 eV (0.00).", "Net moment: 0.15 μB per formula unit (0.25).", "Largest site moment: 0.12 μB (0.19).", "Magnetism: undecided, since the lowest states are too close to rank with confidence. The results here are for one of them, which is ferromagnetic, with a net moment of 0.15 μB per formula unit (μ₀M = 0.038 T). The moments within atomic spheres, whose radii are about 0.4 of each atom's shortest bond and so grow with it, are Sc1 0.05, Sc2 0.12 μB. DFT often gives a metal weak moments that the real one lacks, so these may not be real.", "No state is clearly lower than this one, of those found from eight collinear starts. On the structure relaxed from parallel spins, rougher runs with fewer k-points give the states these energies in meV per magnetic atom: parallel (0.2 μB on Sc), 0; no moments, +3.7. With each relaxed and with the full k-points, the best other state lies 0.3 meV per magnetic atom higher. One rougher run, whose opposed spins are slight within the atomic spheres, ended 1.2 meV per magnetic atom below parallel spins, and isn't counted among the other states. The atoms that count as magnetic here are half of the Sc."], "run_times": {"this_calculation": ["VASP, r²SCAN single point, 8 runs (8 atoms): from 1.8 min (150 k-points, light settings) to 7.6 min (120 k-points, spin-polarised, light settings) on 4 vCPUs, summing to 41 min.", "VASP, r²SCAN single point, 7 runs (spin-polarised): from 4.8 min (16 atoms, 72 k-points, light settings) to 11 min (16 atoms, 84 k-points, light settings) on 16 vCPUs, summing to 52 min.", "The learned potential PET-OMat, finite-difference Hessian to precondition DFT's relaxation, 3 runs (8 atoms): 6 to 11 s each on 4 vCPUs, summing to 24 s.", "VASP, r²SCAN relaxation, 3 runs (8 atoms, 3 steps): from 4.8 min (252 k-points) to 14 min (252 k-points, spin-polarised) on 16 vCPUs, summing to 24 min.", "VASP, r²SCAN single point with band energies (8 atoms, 252 k-points, bands at 133 k-points, spin-polarised): 11 min on 16 vCPUs (AMD EPYC).", "Together these used 26 vCPU-hours."]}}], "notes_on_the_results": {"notes": ["By their coarse meshes of k-points, the list's energies can be several meV off.", "The polarisation is averaged over about 0.1 eV, and is negative since it favours the minority spin.", "The crystal lies 14 meV per atom above another structure of this formula, one from the Materials Project in space group Pm-3m.", "The magnetic order is undecided, since the lowest states are too close to rank with confidence. The values are for one of them. DFT often gives a metal weak moments that the real one lacks, so this one's may not be real.", "No state is clearly lower than this one, of those found from eight collinear starts. The list's distances and energies, per magnetic atom, are from rougher runs with fewer k-points, on the structure relaxed from parallel spins. With the two compared states relaxed and with the full k-points, the best other state lies 1.1 meV per magnetic atom higher. One rougher run, whose opposed spins are slight within the atomic spheres, ended 0.9 meV per magnetic atom above parallel spins, and isn't counted among the other states. The atoms that count as magnetic here are half of the Sc."]}}